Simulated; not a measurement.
{"material": "amorphous Ti₀.₈Pr₀.₂O₁.₉ on GaN", "family": "amorphous insulators on GaN and silicon carbide", "design": {"channel": "GaN", "host": "Ti", "guest": "Pr", "share": 0.2, "nitrogen": 0}, "what": "one periodic stack of amorphous Ti₀.₈Pr₀.₂O₁.₉ and GaN(0001), with two interfaces", "formula": "Ga120Pr8Ti32H18N120O85", "method": "Quenched from the melt with the learned potential PET-MAD, and partly relaxed in r²SCAN (our DFT code) with the channel's inner planes held. The barriers use this stack's line-up, HSE06 edges for the channel, and dielectric-dependent PBE0 edges for the vibrating glass. The channel is two mirrored halves, whose backs are capped with hydrogen and face each other across a gap.", "check_against_measurements": {"summary": "Barriers for holes were compared with 18 photoemission values from three groups, mostly of simple oxides on GaN. A change of insulator within one group's values was 0.63 eV off, against 1.03 eV for predicting no change, but among the metal oxides alone it was hardly better than predicting no change. Barriers for electrons failed the same check (1.6 eV off, no better than no change), and oxynitrides, the interface's own dipole and the other properties are unchecked.", "properties": {"barrier for holes": {"bar": "missed, with an error in a change of 0.63 eV, where 0.5 was allowed and predicting no change gives 1.03", "least_change_taken_as_resolved": "0.65 eV"}}, "failed": {"barrier for electrons": "an error in a change of 1.63 eV, against a bar of 0.50 and 1.60 for predicting no change"}}, "known_limit": "Against 12 measured cases on GaN and SiC, ten of this method's conduction edges were within about 0.8 eV, as often high as low. MgO's was about 3 eV too low, and that of an oxide of Al and Ti 1.5 eV too high. So a change in the barrier for electrons between insulators was no better than predicting none. Where our DFT code holds a lanthanide's 4f shell in the core, it uses pslibrary's PAW files with an added f projector. That projector was set by agreement with VASP, so a repeat in VASP isn't wholly independent.", "caveats": ["The learned potential treated Pr as La. DFT has Pr with its 4f shell in the core, so the edges leave out any 4f levels.", "By our own rule, a cell is partly crystallised if its cations' strongest Bragg peak is over half a perfect crystal's. Glassy ones have 0.15 to 0.4 of it, and some lie between.", "The hybrid's gaps of these glasses can miss those of real films by about 2 eV either way. Silica's is 9.9 eV against a measured 8.9 (Afanas'ev and Stesmans, 2000), and MgO's barriers on GaN are 2.3 eV for holes and 0.1 for electrons, against a measured 1.2 and 2.8 (Supardan and colleagues, 2019)."], "against_photoemission": "This very pair wasn't compared. In the check's TiO₂ on GaN, the insulator's conduction edge over the channel's valence edge is 0.53 eV above one group's measured value, and the barrier for holes is 0.34 eV above one group's measured value. This design may miss by another amount.", "quench_ps": 14.1, "partly_crystallised": false, "strongest_bragg_peak_of_the_cations": 0.214, "barriers_ev": {"electrons": 0.962, "holes": 0.577}, "r2scan_gap_at_one_k_point_ev": 2.332, "largest_force_left_ev_angstrom": 0.454, "structure_from_learned_potential": {"lattice_angstrom": [[9.567, 5.524, 0.0], [-9.567, 5.524, 0.0], [0.0, 0.0, 46.744]], "sites_fractional": [["Ga", 0.0026, 0.5041, 0.5976], ["Ga", 0.1657, 0.8351, 0.5997], ["Ga", 0.9994, 0.0006, 0.6003], ["Ga", 0.1645, 0.3334, 0.601], ["Ga", 0.3327, 0.6707, 0.6007], ["Ga", 0.3323, 0.1694, 0.6011], ["Ga", 0.4965, 0.5017, 0.602], ["Ga", 0.6629, 0.8333, 0.5985], ["Ga", 0.5002, 0.001, 0.5989], ["Ga", 0.6677, 0.3361, 0.5986], ["Ga", 0.8315, 0.6651, 0.5983], ["Ga", 0.8344, 0.1687, 0.6], ["N", 0.1681, 0.6706, 0.5855], ["N", 0.3333, 0.0033, 0.5872], ["N", 0.1659, 0.169, 0.5864], ["N", 0.3296, 0.5014, 0.5876], ["N", 0.4969, 0.8344, 0.5853], ["N", 0.4995, 0.3363, 0.5874], ["N", 0.6636, 0.6659, 0.5867], ["N", 0.8323, 0.0007, 0.587], ["N", 0.6672, 0.168, 0.586], ["N", 0.8346, 0.4994, 0.5851], ["N", 0.9984, 0.8341, 0.5866], ["N", 0.0004, 0.3345, 0.5863], ["Ga", 0.1676, 0.6675, 0.5442], ["Ga", 0.3334, 0.0007, 0.5449], ["Ga", 0.1667, 0.1673, 0.5449], ["Ga", 0.3326, 0.5001, 0.5453], ["Ga", 0.4991, 0.8332, 0.5441], ["Ga", 0.4995, 0.3339, 0.5451], ["Ga", 0.6656, 0.6659, 0.5447], ["Ga", 0.8335, 0.0002, 0.5448], ["Ga", 0.667, 0.1667, 0.5444], ["Ga", 0.8335, 0.4996, 0.5438], ["Ga", 0.0001, 0.8337, 0.5446], ["Ga", 0.0005, 0.3332, 0.5445], ["N", 0.0, 0.5, 0.531], ["N", 0.1667, 0.8333, 0.531], ["N", 0.0, 0.0, 0.531], ["N", 0.1667, 0.3333, 0.531], ["N", 0.3333, 0.6667, 0.531], ["N", 0.3333, 0.1667, 0.531], ["N", 0.5, 0.5, 0.531], ["N", 0.6667, 0.8333, 0.531], ["N", 0.5, 0.0, 0.531], ["N", 0.6667, 0.3333, 0.531], ["N", 0.8333, 0.6667, 0.531], ["N", 0.8333, 0.1667, 0.531], ["Ga", 0.0, 0.5, 0.4891], ["Ga", 0.1667, 0.8333, 0.4891], ["Ga", 0.0, 0.0, 0.4891], ["Ga", 0.1667, 0.3333, 0.4891], ["Ga", 0.3333, 0.6667, 0.4891], ["Ga", 0.3333, 0.1667, 0.4891], ["Ga", 0.5, 0.5, 0.4891], ["Ga", 0.6667, 0.8333, 0.4891], ["Ga", 0.5, 0.0, 0.4891], ["Ga", 0.6667, 0.3333, 0.4891], ["Ga", 0.8333, 0.6667, 0.4891], ["Ga", 0.8333, 0.1667, 0.4891], ["N", 0.1667, 0.6667, 0.4754], ["N", 0.3333, 1.0, 0.4754], ["N", 0.1667, 0.1667, 0.4754], ["N", 0.3333, 0.5, 0.4754], ["N", 0.5, 0.8333, 0.4754], ["N", 0.5, 0.3333, 0.4754], ["N", 0.6667, 0.6667, 0.4754], ["N", 0.8333, 1.0, 0.4754], ["N", 0.6667, 0.1667, 0.4754], ["N", 0.8333, 0.5, 0.4754], ["N", 0.0, 0.8333, 0.4754], ["N", 1.0, 0.3333, 0.4754], ["Ga", 0.1667, 0.6667, 0.4336], ["Ga", 0.3333, 1.0, 0.4336], ["Ga", 0.1667, 0.1667, 0.4336], ["Ga", 0.3333, 0.5, 0.4336], ["Ga", 0.5, 0.8333, 0.4336], ["Ga", 0.5, 0.3333, 0.4336], ["Ga", 0.6667, 0.6667, 0.4336], ["Ga", 0.8333, 1.0, 0.4336], ["Ga", 0.6667, 0.1667, 0.4336], ["Ga", 0.8333, 0.5, 0.4336], ["Ga", 0.0, 0.8333, 0.4336], ["Ga", 1.0, 0.3333, 0.4336], ["N", 0.0, 0.5, 0.4199], ["N", 0.1667, 0.8333, 0.4199], ["N", 0.0, 0.0, 0.4199], ["N", 0.1667, 0.3333, 0.4199], ["N", 0.3333, 0.6667, 0.4199], ["N", 0.3333, 0.1667, 0.4199], ["N", 0.5, 0.5, 0.4199], ["N", 0.6667, 0.8333, 0.4199], ["N", 0.5, 0.0, 0.4199], ["N", 0.6667, 0.3333, 0.4199], ["N", 0.8333, 0.6667, 0.4199], ["N", 0.8333, 0.1667, 0.4199], ["Ga", 0.0, 0.5, 0.378], ["Ga", 0.1667, 0.8333, 0.378], ["Ga", 0.0, 0.0, 0.378], ["Ga", 0.1667, 0.3333, 0.378], ["Ga", 0.3333, 0.6667, 0.378], ["Ga", 0.3333, 0.1667, 0.378], ["Ga", 0.5, 0.5, 0.378], ["Ga", 0.6667, 0.8333, 0.378], ["Ga", 0.5, 0.0, 0.378], ["Ga", 0.6667, 0.3333, 0.378], ["Ga", 0.8333, 0.6667, 0.378], ["Ga", 0.8333, 0.1667, 0.378], ["N", 0.1667, 0.6667, 0.3643], ["N", 0.3333, 1.0, 0.3643], ["N", 0.1667, 0.1667, 0.3643], ["N", 0.3333, 0.5, 0.3643], ["N", 0.5, 0.8333, 0.3643], ["N", 0.5, 0.3333, 0.3643], ["N", 0.6667, 0.6667, 0.3643], ["N", 0.8333, 1.0, 0.3643], ["N", 0.6667, 0.1667, 0.3643], ["N", 0.8333, 0.5, 0.3643], ["N", 0.0, 0.8333, 0.3643], ["N", 1.0, 0.3333, 0.3643], ["H", 0.3333, 1.0, 0.3425], ["H", 0.1667, 0.1667, 0.3425], ["H", 0.3333, 0.5, 0.3425], ["H", 0.5, 0.8333, 0.3425], ["H", 0.6667, 0.6667, 0.3425], ["H", 0.6667, 0.1667, 0.3425], ["H", 0.8333, 0.5, 0.3425], ["H", 0.0, 0.8333, 0.3425], ["H", 1.0, 0.3333, 0.3425], ["Ga", 0.9964, 0.4971, 0.0017], ["Ga", 0.1642, 0.8326, 0.0], ["Ga", 0.9928, 0.9932, 0.9999], ["Ga", 0.1625, 0.3335, 0.0009], ["Ga", 0.3328, 0.6657, 0.0002], ["Ga", 0.3295, 0.1651, 0.9999], ["Ga", 0.4934, 0.499, 0.9998], ["Ga", 0.6636, 0.8311, 0.0008], ["Ga", 0.4974, 0.9953, 0.9979], ["Ga", 0.66, 0.3341, 0.9981], ["Ga", 0.8291, 0.6629, 0.0017], ["Ga", 0.8296, 0.1658, 0.0019], ["N", 0.1651, 0.6655, 0.013], ["N", 0.333, 0.999, 0.0127], ["N", 0.1603, 0.1629, 0.0126], ["N", 0.3291, 0.4989, 0.0147], ["N", 0.4977, 0.8325, 0.0141], ["N", 0.4966, 0.3332, 0.0135], ["N", 0.6621, 0.6638, 0.0136], ["N", 0.83, 0.9983, 0.0144], ["N", 0.6606, 0.1669, 0.012], ["N", 0.8273, 0.4946, 0.0142], ["N", 0.997, 0.8309, 0.0145], ["N", 0.9957, 0.331, 0.015], ["Ga", 0.167, 0.6669, 0.0554], ["Ga", 0.3339, 0.0, 0.0549], ["Ga", 0.1659, 0.166, 0.0551], ["Ga", 0.3333, 0.5002, 0.0559], ["Ga", 0.4998, 0.8337, 0.0555], ["Ga", 0.5002, 0.3336, 0.0552], ["Ga", 0.6658, 0.6662, 0.0555], ["Ga", 0.8333, 0.9996, 0.0558], ["Ga", 0.6651, 0.1669, 0.0548], ["Ga", 0.8319, 0.4986, 0.0557], ["Ga", 1.0, 0.8333, 0.0558], ["Ga", 0.9998, 0.3331, 0.0562], ["N", 0.0, 0.5, 0.0693], ["N", 0.1667, 0.8333, 0.0693], ["N", 0.0, 0.0, 0.0693], ["N", 0.1667, 0.3333, 0.0693], ["N", 0.3333, 0.6667, 0.0693], ["N", 0.3333, 0.1667, 0.0693], ["N", 0.5, 0.5, 0.0693], ["N", 0.6667, 0.8333, 0.0693], ["N", 0.5, 0.0, 0.0693], ["N", 0.6667, 0.3333, 0.0693], ["N", 0.8333, 0.6667, 0.0693], ["N", 0.8333, 0.1667, 0.0693], ["Ga", 0.0, 0.5, 0.1111], ["Ga", 0.1667, 0.8333, 0.1111], ["Ga", 0.0, 0.0, 0.1111], ["Ga", 0.1667, 0.3333, 0.1111], ["Ga", 0.3333, 0.6667, 0.1111], ["Ga", 0.3333, 0.1667, 0.1111], ["Ga", 0.5, 0.5, 0.1111], ["Ga", 0.6667, 0.8333, 0.1111], ["Ga", 0.5, 0.0, 0.1111], ["Ga", 0.6667, 0.3333, 0.1111], ["Ga", 0.8333, 0.6667, 0.1111], ["Ga", 0.8333, 0.1667, 0.1111], ["N", 0.1667, 0.6667, 0.1248], ["N", 0.3333, 1.0, 0.1248], ["N", 0.1667, 0.1667, 0.1248], ["N", 0.3333, 0.5, 0.1248], ["N", 0.5, 0.8333, 0.1248], ["N", 0.5, 0.3333, 0.1248], ["N", 0.6667, 0.6667, 0.1248], ["N", 0.8333, 1.0, 0.1248], ["N", 0.6667, 0.1667, 0.1248], ["N", 0.8333, 0.5, 0.1248], ["N", 0.0, 0.8333, 0.1248], ["N", 1.0, 0.3333, 0.1248], ["Ga", 0.1667, 0.6667, 0.1667], ["Ga", 0.3333, 1.0, 0.1667], ["Ga", 0.1667, 0.1667, 0.1667], ["Ga", 0.3333, 0.5, 0.1667], ["Ga", 0.5, 0.8333, 0.1667], ["Ga", 0.5, 0.3333, 0.1667], ["Ga", 0.6667, 0.6667, 0.1667], ["Ga", 0.8333, 1.0, 0.1667], ["Ga", 0.6667, 0.1667, 0.1667], ["Ga", 0.8333, 0.5, 0.1667], ["Ga", 0.0, 0.8333, 0.1667], ["Ga", 1.0, 0.3333, 0.1667], ["N", 0.0, 0.5, 0.1804], ["N", 0.1667, 0.8333, 0.1804], ["N", 0.0, 0.0, 0.1804], ["N", 0.1667, 0.3333, 0.1804], ["N", 0.3333, 0.6667, 0.1804], ["N", 0.3333, 0.1667, 0.1804], ["N", 0.5, 0.5, 0.1804], ["N", 0.6667, 0.8333, 0.1804], ["N", 0.5, 0.0, 0.1804], ["N", 0.6667, 0.3333, 0.1804], ["N", 0.8333, 0.6667, 0.1804], ["N", 0.8333, 0.1667, 0.1804], ["Ga", 0.0, 0.5, 0.2222], ["Ga", 0.1667, 0.8333, 0.2222], ["Ga", 0.0, 0.0, 0.2222], ["Ga", 0.1667, 0.3333, 0.2222], ["Ga", 0.3333, 0.6667, 0.2222], ["Ga", 0.3333, 0.1667, 0.2222], ["Ga", 0.5, 0.5, 0.2222], ["Ga", 0.6667, 0.8333, 0.2222], ["Ga", 0.5, 0.0, 0.2222], ["Ga", 0.6667, 0.3333, 0.2222], ["Ga", 0.8333, 0.6667, 0.2222], ["Ga", 0.8333, 0.1667, 0.2222], ["N", 0.1667, 0.6667, 0.2359], ["N", 0.3333, 1.0, 0.2359], ["N", 0.1667, 0.1667, 0.2359], ["N", 0.3333, 0.5, 0.2359], ["N", 0.5, 0.8333, 0.2359], ["N", 0.5, 0.3333, 0.2359], ["N", 0.6667, 0.6667, 0.2359], ["N", 0.8333, 1.0, 0.2359], ["N", 0.6667, 0.1667, 0.2359], ["N", 0.8333, 0.5, 0.2359], ["N", 0.0, 0.8333, 0.2359], ["N", 1.0, 0.3333, 0.2359], ["H", 0.3333, 1.0, 0.2578], ["H", 0.1667, 0.1667, 0.2578], ["H", 0.3333, 0.5, 0.2578], ["H", 0.5, 0.8333, 0.2578], ["H", 0.6667, 0.6667, 0.2578], ["H", 0.6667, 0.1667, 0.2578], ["H", 0.8333, 0.5, 0.2578], ["H", 0.0, 0.8333, 0.2578], ["H", 1.0, 0.3333, 0.2578], ["O", 0.5346, 0.7186, 0.6882], ["O", 0.3346, 0.7033, 0.6401], ["O", 0.842, 0.8286, 0.8073], ["O", 0.1208, 0.6739, 0.805], ["O", 0.1489, 0.8431, 0.961], ["Ti", 0.175, 0.7028, 0.6625], ["O", 0.6211, 0.8228, 0.6367], ["O", 0.6793, 0.3289, 0.6385], ["O", 0.1552, 0.3689, 0.9626], ["O", 0.431, 0.8703, 0.9061], ["O", 0.104, 0.3536, 0.7635], ["Pr", 0.8968, 0.7166, 0.8734], ["O", 0.8445, 0.354, 0.6798], ["O", 0.695, 0.9699, 0.9163], ["Ti", 0.5088, 0.5382, 0.6771], ["O", 0.5923, 0.6885, 0.7426], ["Ti", 0.1568, 0.1568, 0.6571], ["Ti", 0.1122, 0.5961, 0.8421], ["Ti", 0.4587, 0.3242, 0.9389], ["O", 0.7556, 0.4759, 0.8076], ["Ti", 0.0082, 0.3707, 0.6603], ["O", 0.3209, 0.8055, 0.6865], ["O", 0.8087, 0.1249, 0.7815], ["O", 0.6561, 0.5519, 0.9015], ["O", 0.4626, 0.4974, 0.6406], ["O", 0.3413, 0.1835, 0.9609], ["O", 0.8164, 0.777, 0.7081], ["O", 0.9719, 0.0144, 0.7493], ["Ti", 0.9545, 0.8769, 0.7776], ["Ti", 0.5331, 0.5786, 0.8828], ["O", 0.6281, 0.2033, 0.8652], ["O", 0.8893, 0.2277, 0.7256], ["Ti", 0.8429, 0.4926, 0.9401], ["Ti", 0.1035, 0.5199, 0.7817], ["O", 0.4875, 0.9302, 0.8487], ["O", 0.8445, 0.3487, 0.9184], ["Ti", 0.6673, 0.0957, 0.8416], ["O", 0.5457, 0.7392, 0.8621], ["O", 0.8418, 0.1981, 0.6397], ["Pr", 0.5198, 0.2995, 0.7202], ["O", 0.0982, 0.4671, 0.6907], ["O", 0.1314, 0.3085, 0.6422], ["O", 0.984, 0.167, 0.9196], ["Ti", 0.6718, 0.8118, 0.7177], ["Ti", 0.9261, 0.7025, 0.718], ["O", 0.8367, 0.1606, 0.962], ["O", 0.2646, 0.2152, 0.7582], ["O", 0.0859, 0.8652, 0.7268], ["O", 0.8548, 0.18, 0.85], ["O", 0.8807, 0.6957, 0.7612], ["Ti", 0.2497, 0.4132, 0.8408], ["Ti", 0.9629, 0.1774, 0.7616], ["Pr", 0.153, 0.1399, 0.8945], ["Ti", 0.8023, 0.5083, 0.6639], ["O", 0.6297, 0.1797, 0.7462], ["Ti", 0.3975, 0.7758, 0.8724], ["O", 0.9527, 0.9516, 0.9603], ["O", 0.0305, 0.9037, 0.9089], ["O", 0.1501, 0.4648, 0.9156], ["Pr", 0.3113, 0.9247, 0.8167], ["O", 0.3394, 0.1499, 0.8214], ["O", 0.1404, 0.9579, 0.7864], ["Pr", 0.2887, 0.8256, 0.7354], ["O", 0.6766, 0.6206, 0.8487], ["O", 0.9747, 0.6505, 0.6813], ["Pr", 0.395, 0.5, 0.7633], ["O", 0.9165, 0.4372, 0.765], ["O", 0.2279, 0.7773, 0.8575], ["O", 0.8432, 0.65, 0.9627], ["Pr", 0.5704, 0.3508, 0.8376], ["Ti", 0.6191, 0.0671, 0.7748], ["Ti", 0.3159, 0.4988, 0.937], ["O", 0.6491, 0.355, 0.9563], ["O", 0.1171, 0.4503, 0.8175], ["Ti", 0.0052, 0.3403, 0.9349], ["O", 0.1252, 0.2491, 0.854], ["Ti", 0.7763, 0.4994, 0.7711], ["O", 0.5303, 0.014, 0.6389], ["O", 0.5957, 0.1712, 0.6918], ["O", 0.1516, 0.1302, 0.6963], ["Ti", 0.5119, 0.8427, 0.6607], ["O", 0.453, 0.6467, 0.9125], ["O", 0.0344, 0.5183, 0.6377], ["O", 0.5056, 0.9721, 0.9584], ["O", 0.3334, 0.064, 0.7263], ["O", 0.6483, 0.9573, 0.738], ["O", 0.0715, 0.6236, 0.73], ["O", 0.2692, 0.6234, 0.7641], ["O", 0.5906, 0.4267, 0.7618], ["Ti", 0.7037, 0.1129, 0.7154], ["O", 0.4558, 0.2215, 0.9086], ["Ti", 0.5093, 0.8257, 0.9386], ["O", 0.4602, 0.4825, 0.9609], ["Ti", 0.916, 0.0664, 0.8352], ["O", 0.9515, 0.5556, 0.8566], ["O", 0.0153, 0.0152, 0.6394], ["Ti", 0.6741, 0.1761, 0.6569], ["O", 0.9466, 0.6425, 0.9175], ["O", 0.7173, 0.9508, 0.8278], ["O", 0.8129, 0.6179, 0.636], ["O", 0.3632, 0.6745, 0.9606], ["O", 0.3098, 0.1764, 0.6401], ["Pr", 0.6106, 0.1438, 0.915], ["Ti", 0.9971, 0.8099, 0.9426], ["O", 0.9707, 0.4732, 0.9624], ["Ti", 0.1714, 0.0626, 0.7299], ["O", 0.4013, 0.4233, 0.7039], ["Ti", 0.2232, 0.1733, 0.7966], ["O", 0.6482, 0.4914, 0.6819], ["O", 0.3081, 0.3644, 0.8065], ["O", 0.0337, 0.1226, 0.8007], ["O", 0.9606, 0.9735, 0.8596], ["O", 0.3296, 0.3622, 0.917], ["O", 0.4382, 0.9243, 0.7764], ["O", 0.5243, 0.6559, 0.8018], ["O", 0.4107, 0.4251, 0.8607], ["O", 0.6686, 0.848, 0.9613], ["Ti", 0.6504, 0.7503, 0.8266], ["O", 0.6732, 0.9988, 0.683], ["Ti", 0.8332, 0.0174, 0.9418], ["Ti", 0.9482, 0.4453, 0.7219], ["O", 0.8053, 0.4888, 0.7231], ["O", 0.166, 0.8198, 0.639], ["O", 0.2664, 0.5746, 0.8602], ["O", 0.6052, 0.147, 0.8091]]}, "structure_after_r2scan": {"lattice_angstrom": [[9.567, 5.524, 0.0], [-9.567, 5.524, 0.0], [0.0, 0.0, 46.744]], "sites_fractional": [["Ga", 0.0049, 0.5034, 0.597], ["Ga", 0.169, 0.8332, 0.6011], ["Ga", 0.0017, 0.9991, 0.6006], ["Ga", 0.167, 0.3321, 0.6006], ["Ga", 0.3357, 0.6693, 0.6006], ["Ga", 0.3352, 0.1677, 0.6006], ["Ga", 0.4993, 0.4992, 0.603], ["Ga", 0.6656, 0.8323, 0.5989], ["Ga", 0.5043, 0.0004, 0.6008], ["Ga", 0.6701, 0.3355, 0.5988], ["Ga", 0.8339, 0.6653, 0.5988], ["Ga", 0.837, 0.1676, 0.6006], ["N", 0.1714, 0.67, 0.5855], ["N", 0.3369, 0.0011, 0.5877], ["N", 0.168, 0.1675, 0.5863], ["N", 0.3336, 0.5003, 0.5879], ["N", 0.4997, 0.8344, 0.5858], ["N", 0.5022, 0.3352, 0.5873], ["N", 0.665, 0.6642, 0.5869], ["N", 0.835, 0.0002, 0.5872], ["N", 0.6697, 0.167, 0.5865], ["N", 0.8364, 0.4996, 0.5851], ["N", 0.0023, 0.8333, 0.587], ["N", 0.0024, 0.3331, 0.5862], ["Ga", 0.1682, 0.668, 0.5443], ["Ga", 0.334, 0.0002, 0.5454], ["Ga", 0.1669, 0.167, 0.5448], ["Ga", 0.3334, 0.5001, 0.5455], ["Ga", 0.4994, 0.8336, 0.5445], ["Ga", 0.5, 0.334, 0.5452], ["Ga", 0.6656, 0.6656, 0.545], ["Ga", 0.8339, 0.0003, 0.545], ["Ga", 0.6669, 0.1663, 0.5448], ["Ga", 0.8335, 0.4998, 0.5439], ["Ga", 0.0008, 0.8336, 0.545], ["Ga", 0.0005, 0.3327, 0.5445], ["N", 0.0, 0.5, 0.531], ["N", 0.1667, 0.8333, 0.531], ["N", 0.0, 0.0, 0.531], ["N", 0.1667, 0.3333, 0.531], ["N", 0.3333, 0.6667, 0.531], ["N", 0.3333, 0.1667, 0.531], ["N", 0.5, 0.5, 0.531], ["N", 0.6667, 0.8333, 0.531], ["N", 0.5, 0.0, 0.531], ["N", 0.6667, 0.3333, 0.531], ["N", 0.8333, 0.6667, 0.531], ["N", 0.8333, 0.1667, 0.531], ["Ga", 0.0, 0.5, 0.4891], ["Ga", 0.1667, 0.8333, 0.4891], ["Ga", 0.0, 0.0, 0.4891], ["Ga", 0.1667, 0.3333, 0.4891], ["Ga", 0.3333, 0.6667, 0.4891], ["Ga", 0.3333, 0.1667, 0.4891], ["Ga", 0.5, 0.5, 0.4891], ["Ga", 0.6667, 0.8333, 0.4891], ["Ga", 0.5, 0.0, 0.4891], ["Ga", 0.6667, 0.3333, 0.4891], ["Ga", 0.8333, 0.6667, 0.4891], ["Ga", 0.8333, 0.1667, 0.4891], ["N", 0.1667, 0.6667, 0.4754], ["N", 0.3333, 1.0, 0.4754], ["N", 0.1667, 0.1667, 0.4754], ["N", 0.3333, 0.5, 0.4754], ["N", 0.5, 0.8333, 0.4754], ["N", 0.5, 0.3333, 0.4754], ["N", 0.6667, 0.6667, 0.4754], ["N", 0.8333, 1.0, 0.4754], ["N", 0.6667, 0.1667, 0.4754], ["N", 0.8333, 0.5, 0.4754], ["N", 0.0, 0.8333, 0.4754], ["N", 1.0, 0.3333, 0.4754], ["Ga", 0.1667, 0.6667, 0.4336], ["Ga", 0.3333, 1.0, 0.4336], ["Ga", 0.1667, 0.1667, 0.4336], ["Ga", 0.3333, 0.5, 0.4336], ["Ga", 0.5, 0.8333, 0.4336], ["Ga", 0.5, 0.3333, 0.4336], ["Ga", 0.6667, 0.6667, 0.4336], ["Ga", 0.8333, 1.0, 0.4336], ["Ga", 0.6667, 0.1667, 0.4336], ["Ga", 0.8333, 0.5, 0.4336], ["Ga", 0.0, 0.8333, 0.4336], ["Ga", 1.0, 0.3333, 0.4336], ["N", 0.0, 0.5, 0.4199], ["N", 0.1667, 0.8333, 0.4199], ["N", 0.0, 0.0, 0.4199], ["N", 0.1667, 0.3333, 0.4199], ["N", 0.3333, 0.6667, 0.4199], ["N", 0.3333, 0.1667, 0.4199], ["N", 0.5, 0.5, 0.4199], ["N", 0.6667, 0.8333, 0.4199], ["N", 0.5, 0.0, 0.4199], ["N", 0.6667, 0.3333, 0.4199], ["N", 0.8333, 0.6667, 0.4199], ["N", 0.8333, 0.1667, 0.4199], ["Ga", 0.0, 0.5, 0.378], ["Ga", 0.1667, 0.8333, 0.378], ["Ga", 0.0, 0.0, 0.378], ["Ga", 0.1667, 0.3333, 0.378], ["Ga", 0.3333, 0.6667, 0.378], ["Ga", 0.3333, 0.1667, 0.378], ["Ga", 0.5, 0.5, 0.378], ["Ga", 0.6667, 0.8333, 0.378], ["Ga", 0.5, 0.0, 0.378], ["Ga", 0.6667, 0.3333, 0.378], ["Ga", 0.8333, 0.6667, 0.378], ["Ga", 0.8333, 0.1667, 0.378], ["N", 0.1667, 0.6667, 0.3643], ["N", 0.3333, 1.0, 0.3643], ["N", 0.1667, 0.1667, 0.3643], ["N", 0.3333, 0.5, 0.3643], ["N", 0.5, 0.8333, 0.3643], ["N", 0.5, 0.3333, 0.3643], ["N", 0.6667, 0.6667, 0.3643], ["N", 0.8333, 1.0, 0.3643], ["N", 0.6667, 0.1667, 0.3643], ["N", 0.8333, 0.5, 0.3643], ["N", 0.0, 0.8333, 0.3643], ["N", 1.0, 0.3333, 0.3643], ["H", 0.3333, 1.0, 0.3425], ["H", 0.1667, 0.1667, 0.3425], ["H", 0.3333, 0.5, 0.3425], ["H", 0.5, 0.8333, 0.3425], ["H", 0.6667, 0.6667, 0.3425], ["H", 0.6667, 0.1667, 0.3425], ["H", 0.8333, 0.5, 0.3425], ["H", 0.0, 0.8333, 0.3425], ["H", 1.0, 0.3333, 0.3425], ["Ga", 0.9978, 0.4985, 0.0014], ["Ga", 0.1661, 0.8345, 0.9998], ["Ga", 0.9941, 0.9942, 0.9995], ["Ga", 0.1649, 0.3365, 0.0001], ["Ga", 0.336, 0.6674, 0.9991], ["Ga", 0.3302, 0.1663, 0.0002], ["Ga", 0.4954, 0.4999, 0.999], ["Ga", 0.6657, 0.8337, 0.0009], ["Ga", 0.4998, 0.9993, 0.9989], ["Ga", 0.6624, 0.3372, 0.9978], ["Ga", 0.8319, 0.6652, 0.001], ["Ga", 0.833, 0.1677, 0.0022], ["N", 0.1677, 0.667, 0.0125], ["N", 0.3339, 0.0005, 0.0131], ["N", 0.1612, 0.1651, 0.0124], ["N", 0.3319, 0.5011, 0.0141], ["N", 0.4991, 0.8341, 0.0141], ["N", 0.4978, 0.3345, 0.0135], ["N", 0.664, 0.6651, 0.0131], ["N", 0.8323, 0.9998, 0.0146], ["N", 0.6642, 0.1701, 0.0122], ["N", 0.8298, 0.4971, 0.0141], ["N", 0.9991, 0.8326, 0.0144], ["N", 0.9989, 0.3338, 0.015], ["Ga", 0.1675, 0.6671, 0.055], ["Ga", 0.3338, 0.0, 0.055], ["Ga", 0.1656, 0.1664, 0.0549], ["Ga", 0.3335, 0.5004, 0.0554], ["Ga", 0.4997, 0.8334, 0.0554], ["Ga", 0.5003, 0.334, 0.0551], ["Ga", 0.6659, 0.666, 0.0552], ["Ga", 0.8336, 0.9997, 0.0558], ["Ga", 0.6656, 0.1675, 0.0548], ["Ga", 0.8322, 0.499, 0.0555], ["Ga", 0.0, 0.8335, 0.0556], ["Ga", 0.0003, 0.3335, 0.0561], ["N", 0.0, 0.5, 0.0693], ["N", 0.1667, 0.8333, 0.0693], ["N", 0.0, 0.0, 0.0693], ["N", 0.1667, 0.3333, 0.0693], ["N", 0.3333, 0.6667, 0.0693], ["N", 0.3333, 0.1667, 0.0693], ["N", 0.5, 0.5, 0.0693], ["N", 0.6667, 0.8333, 0.0693], ["N", 0.5, 0.0, 0.0693], ["N", 0.6667, 0.3333, 0.0693], ["N", 0.8333, 0.6667, 0.0693], ["N", 0.8333, 0.1667, 0.0693], ["Ga", 0.0, 0.5, 0.1111], ["Ga", 0.1667, 0.8333, 0.1111], ["Ga", 0.0, 0.0, 0.1111], ["Ga", 0.1667, 0.3333, 0.1111], ["Ga", 0.3333, 0.6667, 0.1111], ["Ga", 0.3333, 0.1667, 0.1111], ["Ga", 0.5, 0.5, 0.1111], ["Ga", 0.6667, 0.8333, 0.1111], ["Ga", 0.5, 0.0, 0.1111], ["Ga", 0.6667, 0.3333, 0.1111], ["Ga", 0.8333, 0.6667, 0.1111], ["Ga", 0.8333, 0.1667, 0.1111], ["N", 0.1667, 0.6667, 0.1248], ["N", 0.3333, 1.0, 0.1248], ["N", 0.1667, 0.1667, 0.1248], ["N", 0.3333, 0.5, 0.1248], ["N", 0.5, 0.8333, 0.1248], ["N", 0.5, 0.3333, 0.1248], ["N", 0.6667, 0.6667, 0.1248], ["N", 0.8333, 1.0, 0.1248], ["N", 0.6667, 0.1667, 0.1248], ["N", 0.8333, 0.5, 0.1248], ["N", 0.0, 0.8333, 0.1248], ["N", 1.0, 0.3333, 0.1248], ["Ga", 0.1667, 0.6667, 0.1667], ["Ga", 0.3333, 1.0, 0.1667], ["Ga", 0.1667, 0.1667, 0.1667], ["Ga", 0.3333, 0.5, 0.1667], ["Ga", 0.5, 0.8333, 0.1667], ["Ga", 0.5, 0.3333, 0.1667], ["Ga", 0.6667, 0.6667, 0.1667], ["Ga", 0.8333, 1.0, 0.1667], ["Ga", 0.6667, 0.1667, 0.1667], ["Ga", 0.8333, 0.5, 0.1667], ["Ga", 0.0, 0.8333, 0.1667], ["Ga", 1.0, 0.3333, 0.1667], ["N", 0.0, 0.5, 0.1804], ["N", 0.1667, 0.8333, 0.1804], ["N", 0.0, 0.0, 0.1804], ["N", 0.1667, 0.3333, 0.1804], ["N", 0.3333, 0.6667, 0.1804], ["N", 0.3333, 0.1667, 0.1804], ["N", 0.5, 0.5, 0.1804], ["N", 0.6667, 0.8333, 0.1804], ["N", 0.5, 0.0, 0.1804], ["N", 0.6667, 0.3333, 0.1804], ["N", 0.8333, 0.6667, 0.1804], ["N", 0.8333, 0.1667, 0.1804], ["Ga", 0.0, 0.5, 0.2222], ["Ga", 0.1667, 0.8333, 0.2222], ["Ga", 0.0, 0.0, 0.2222], ["Ga", 0.1667, 0.3333, 0.2222], ["Ga", 0.3333, 0.6667, 0.2222], ["Ga", 0.3333, 0.1667, 0.2222], ["Ga", 0.5, 0.5, 0.2222], ["Ga", 0.6667, 0.8333, 0.2222], ["Ga", 0.5, 0.0, 0.2222], ["Ga", 0.6667, 0.3333, 0.2222], ["Ga", 0.8333, 0.6667, 0.2222], ["Ga", 0.8333, 0.1667, 0.2222], ["N", 0.1667, 0.6667, 0.2359], ["N", 0.3333, 1.0, 0.2359], ["N", 0.1667, 0.1667, 0.2359], ["N", 0.3333, 0.5, 0.2359], ["N", 0.5, 0.8333, 0.2359], ["N", 0.5, 0.3333, 0.2359], ["N", 0.6667, 0.6667, 0.2359], ["N", 0.8333, 1.0, 0.2359], ["N", 0.6667, 0.1667, 0.2359], ["N", 0.8333, 0.5, 0.2359], ["N", 0.0, 0.8333, 0.2359], ["N", 1.0, 0.3333, 0.2359], ["H", 0.3333, 1.0, 0.2578], ["H", 0.1667, 0.1667, 0.2578], ["H", 0.3333, 0.5, 0.2578], ["H", 0.5, 0.8333, 0.2578], ["H", 0.6667, 0.6667, 0.2578], ["H", 0.6667, 0.1667, 0.2578], ["H", 0.8333, 0.5, 0.2578], ["H", 0.0, 0.8333, 0.2578], ["H", 1.0, 0.3333, 0.2578], ["O", 0.5497, 0.7006, 0.687], ["O", 0.3425, 0.6919, 0.6404], ["O", 0.8674, 0.8644, 0.8024], ["O", 0.1737, 0.6976, 0.8013], ["O", 0.151, 0.8431, 0.9608], ["Ti", 0.198, 0.6971, 0.6627], ["O", 0.6353, 0.8263, 0.6372], ["O", 0.6887, 0.3323, 0.6387], ["O", 0.1622, 0.3748, 0.9618], ["O", 0.4297, 0.8757, 0.9075], ["O", 0.1489, 0.3648, 0.7626], ["Pr", 0.9176, 0.7279, 0.8725], ["O", 0.8647, 0.3654, 0.6798], ["O", 0.6954, 0.9765, 0.9171], ["Ti", 0.5233, 0.521, 0.6788], ["O", 0.6103, 0.6902, 0.7412], ["Ti", 0.1645, 0.1557, 0.656], ["Ti", 0.1677, 0.6248, 0.8397], ["Ti", 0.459, 0.3184, 0.9398], ["O", 0.8272, 0.513, 0.8096], ["Ti", 0.0202, 0.3761, 0.6595], ["O", 0.3453, 0.8038, 0.6867], ["O", 0.867, 0.1655, 0.7836], ["O", 0.7017, 0.6096, 0.8988], ["O", 0.4725, 0.4827, 0.642], ["O", 0.3391, 0.1791, 0.9612], ["O", 0.8416, 0.7837, 0.7082], ["O", 0.0228, 0.0389, 0.7487], ["Ti", 0.9964, 0.897, 0.7754], ["Ti", 0.5658, 0.611, 0.8802], ["O", 0.6752, 0.2668, 0.8573], ["O", 0.9241, 0.2459, 0.7242], ["Ti", 0.845, 0.4902, 0.9395], ["Ti", 0.1459, 0.5388, 0.78], ["O", 0.5558, 0.992, 0.8601], ["O", 0.8407, 0.3425, 0.9187], ["Ti", 0.6987, 0.1346, 0.8398], ["O", 0.5842, 0.7703, 0.8589], ["O", 0.8486, 0.1978, 0.6405], ["Pr", 0.5633, 0.3035, 0.7257], ["O", 0.1248, 0.4919, 0.6873], ["O", 0.1386, 0.308, 0.6415], ["O", 0.9868, 0.1699, 0.9191], ["Ti", 0.6946, 0.8137, 0.7161], ["Ti", 0.9558, 0.716, 0.7184], ["O", 0.8533, 0.1654, 0.9629], ["O", 0.3137, 0.2259, 0.7571], ["O", 0.1156, 0.8822, 0.727], ["O", 0.8751, 0.168, 0.8466], ["O", 0.9153, 0.711, 0.7612], ["Ti", 0.2904, 0.4308, 0.84], ["Ti", 0.9987, 0.1969, 0.7592], ["Pr", 0.1553, 0.1464, 0.8948], ["Ti", 0.8217, 0.5163, 0.6635], ["O", 0.658, 0.1584, 0.7476], ["Ti", 0.4352, 0.793, 0.8744], ["O", 0.9566, 0.9527, 0.96], ["O", 0.0366, 0.9081, 0.9075], ["O", 0.1558, 0.4691, 0.9152], ["Pr", 0.3645, 0.9505, 0.8131], ["O", 0.3757, 0.1617, 0.8203], ["O", 0.1774, 0.9645, 0.7864], ["Pr", 0.3152, 0.8377, 0.7347], ["O", 0.7127, 0.6468, 0.8433], ["O", 0.9871, 0.6518, 0.6822], ["Pr", 0.4112, 0.4963, 0.7603], ["O", 0.958, 0.4497, 0.7643], ["O", 0.2978, 0.8092, 0.8528], ["O", 0.8498, 0.6537, 0.9623], ["Pr", 0.5948, 0.3934, 0.8266], ["Ti", 0.6609, 0.0352, 0.7789], ["Ti", 0.323, 0.5043, 0.9347], ["O", 0.6523, 0.3657, 0.9573], ["O", 0.1649, 0.4728, 0.8156], ["Ti", 0.0104, 0.3433, 0.935], ["O", 0.172, 0.273, 0.8545], ["Ti", 0.826, 0.5164, 0.7733], ["O", 0.5447, 0.0151, 0.6407], ["O", 0.6275, 0.1711, 0.6939], ["O", 0.17, 0.1415, 0.695], ["Ti", 0.5265, 0.8338, 0.6633], ["O", 0.4629, 0.6569, 0.9084], ["O", 0.0354, 0.5165, 0.6367], ["O", 0.5089, 0.9789, 0.9596], ["O", 0.3676, 0.0749, 0.7227], ["O", 0.7271, 0.9706, 0.7419], ["O", 0.0971, 0.6394, 0.729], ["O", 0.3009, 0.6305, 0.7586], ["O", 0.6304, 0.4223, 0.7704], ["Ti", 0.7342, 0.1123, 0.7186], ["O", 0.4612, 0.2227, 0.9086], ["Ti", 0.5172, 0.8431, 0.9401], ["O", 0.4638, 0.4822, 0.96], ["Ti", 0.9233, 0.0544, 0.8269], ["O", 0.0197, 0.6006, 0.8565], ["O", 0.0186, 0.0127, 0.6397], ["Ti", 0.6845, 0.1832, 0.6572], ["O", 0.9544, 0.6428, 0.9173], ["O", 0.7063, 0.957, 0.8147], ["O", 0.8203, 0.6256, 0.6367], ["O", 0.3738, 0.678, 0.9597], ["O", 0.3156, 0.171, 0.6395], ["Pr", 0.6108, 0.1403, 0.9038], ["Ti", 0.0009, 0.808, 0.9414], ["O", 0.9725, 0.4719, 0.9621], ["Ti", 0.2098, 0.0814, 0.7276], ["O", 0.4293, 0.4147, 0.7085], ["Ti", 0.2613, 0.1848, 0.7958], ["O", 0.6684, 0.4839, 0.6842], ["O", 0.3522, 0.3747, 0.8056], ["O", 0.0758, 0.1346, 0.8004], ["O", 0.9708, 0.9764, 0.8541], ["O", 0.3329, 0.3616, 0.9168], ["O", 0.4752, 0.9121, 0.774], ["O", 0.5382, 0.6482, 0.8004], ["O", 0.456, 0.452, 0.8589], ["O", 0.6752, 0.8563, 0.9618], ["Ti", 0.6703, 0.7636, 0.822], ["O", 0.6691, 0.9641, 0.6892], ["Ti", 0.8385, 0.0207, 0.9419], ["Ti", 0.9736, 0.46, 0.7207], ["O", 0.8287, 0.4958, 0.7255], ["O", 0.1792, 0.8129, 0.6399], ["O", 0.3051, 0.5923, 0.8601], ["O", 0.616, 0.1366, 0.8049]]}, "definitions": "The barrier for holes is the channel's valence edge less the insulator's, and that for electrons is the insulator's conduction edge less the channel's. By our own rule, the glass's valence edge passes over one filled level for every 20 anions, which in oxides usually puts it 0.2 to 0.7 eV under the highest, and with nitrogen can put it further. Its conduction edge passes over up to as many empty levels that are spread over fewer than ten atoms.", "run_times": ["r²SCAN and HSE06 on the channel's crystal in our DFT code (4 atoms): 11 s on 16 vCPUs (Intel Xeon).", "melt, quench and vibrations of the glass with PET-MAD, 6 runs (116 atoms): 2,429 to 2,901 s each on 4 vCPUs (AMD EPYC).", "r²SCAN relaxation of the glass in our DFT code, 6 runs (116 atoms): 364 to 1,298 s each on 16 vCPUs (Intel Xeon).", "levels of the glass in our DFT code, once with HSE06 and twice with dielectric-dependent PBE0, 6 runs (116 atoms): 643 to 965 s each on 16 vCPUs (Intel Xeon).", "melt and quench of the insulator on the channel with PET-MAD, 10 runs (293 atoms): 763 to 1,952 s each on 16 vCPUs (AMD EPYC, Intel Xeon).", "r²SCAN relaxation of the stack in our DFT code, 10 runs (383 atoms): 670 to 1,276 s each on 16 vCPUs (Intel Xeon)."]}